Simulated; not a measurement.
{"formula": "Sr3CaSn12", "space_group": "P4/mmm", "property": "electric field gradients and quadrupole couplings", "method": {"name": "r²SCAN", "program": "dft", "known_error": "In our tests on 74 crystals, 83 quadrupole couplings of various elements lay typically 10% from the measured ones, and within 25% four times in five, though small ones can be far off."}, "notes": ["The gradients are for atoms at rest. Vzz is the tensor's principal value of largest size. A coupling is the size of eQVzz/h, for the isotope's tabulated quadrupole moment Q (Stone, IAEA, INDC(NDS)-0833, 2021). A site's number counts its element's sites in the structure's order.", "Spin–orbit coupling is left out, which can move the gradients at and beside Sn. In our tests it moved some heavy elements' by next to nothing, and Bi's in Bi₂Se₃ by over half.", "The remaining notes are on the crystal's structure and ground state.", "r²SCAN puts grey tin, the reference for Sn, about 0.1 eV per atom too far below white tin, the metal (against the real difference in Mehl et al., arXiv:2010.07168). So a metal's formation energy can be about 0.1 eV too high for each Sn atom, as our fit to measured intermetallics also finds, with a wide scatter. That changes its energy above the hull only where elemental Sn is a competing phase."], "caution": "Some of these results are doubtful; see the notes after them.", "structure": {"cell": {"a": 4.817, "c": 19.297}, "sites": [["Sr", "1a", 0, 0, 0], ["Sr", "2g", 0, 0, 0.2528], ["Ca", "1b", 0, 0, 0.5], ["Sn", "1c", 0.5, 0.5, 0], ["Sn", "1d", 0.5, 0.5, 0.5], ["Sn", "2h", 0.5, 0.5, 0.2524], ["Sn", "4i", 0, 0.5, 0.1264], ["Sn", "4i", 0, 0.5, 0.3794]], "relaxed_in": "r²SCAN", "starting_structure": "a calculated one from the Alexandria database"}, "values": {"sites": {"Sr1": {"Vzz_1e21_V_per_m2": null}, "Sr2": {"Vzz_1e21_V_per_m2": 0.34, "asymmetry": 0.0, "isotope": "87Sr", "quadrupole_coupling_size_MHz": 2.51, "highest_NQR_line_MHz": 0.419}, "Ca": {"Vzz_1e21_V_per_m2": -0.33, "asymmetry": 0.0, "Vzz_axis": "along c", "isotope": "43Ca", "quadrupole_coupling_size_MHz": 0.329, "highest_NQR_line_MHz": 0.071}, "Sn1": {"Vzz_1e21_V_per_m2": 14.4, "asymmetry": 0.0}, "Sn2": {"Vzz_1e21_V_per_m2": 10.5, "asymmetry": 0.0}, "Sn3": {"Vzz_1e21_V_per_m2": 14.9, "asymmetry": 0.0}, "Sn4": {"Vzz_1e21_V_per_m2": 13.5, "asymmetry": 0.01}, "Sn5": {"Vzz_1e21_V_per_m2": 13.6, "asymmetry": 0.02}}}, "ground_state": {"method": "r²SCAN", "program": "dft", "energy_above_hull_meV_per_atom": 75, "magnetic_order": "none"}, "notes_on_the_results": {"notes": ["In 10²¹ V/m², Vzz comes out as +0.16 (asymmetry 0.00) at Sr1. That isn't given as a value, since it changes much with the k-points.", "At Ca, a coarser mesh of k-points changes the gradient by 12%.", "At Sr2, Sn1, Sn2, Sn3, Sn4 and Sn5, a coarser mesh of k-points may change the gradient by up to a quarter, or by 0.04 × 10²¹ V/m² where it is small."]}, "run_times": {"this_property": ["r²SCAN single point with electric field gradients (16 atoms, 484 k-points): 13 s on 16 vCPUs (AMD EPYC).", "r²SCAN single point with electric field gradients (16 atoms, 200 k-points): 40 s on 4 vCPUs (Intel Xeon).", "Together these used 6.1 vCPU-minutes."]}}